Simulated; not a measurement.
{"formula": "C16H13BrO2", "space_group": "P2_1", "property": "effective masses", "method": {"name": "r²SCAN+rVV10 without spin–orbit coupling or phonons, as the bare bands' conductivity masses, averaged over each edge's carriers at 300 K", "program": "The DFT code and BoltzTraP2 26.3.1"}, "notes": ["A carrier's mass is the harmonic mean over directions.", "The distance to the next band is the least at one k-point, among the states within 0.1 eV of the edge.", "A density-of-states mass gives the effective density of states at 300 K, and can lie under the conductivity mass where a band isn't parabolic.", "Values are capped at 50 mₑ. A heavier mass is only rough, and the interpolation's noise can make it far too light.", "Coordinates of k are in the reciprocal axes of the conventional cell.", "The remaining notes are on the crystal's structure and ground state.", "In a crystal of molecules, the gap in r²SCAN+rVV10 was typically 35 to 45% narrower than by G₀W₀ in our tests."], "values": {"electron_mass_mₑ": 4.5, "electron_masses_by_direction_mₑ": {"along b": 1.6, "at 15° from [10−1]": 34, "at 2° from [101]": "over 50"}, "electron_density_of_states_mass_mₑ": 8.3, "effective_density_of_conduction_states_at_300_K_per_cm3": 6e+20, "conduction_bottom_at": "near k = (0, 0.44, 0.5)", "distance_to_the_next_conduction_band_eV": 0.0, "hole_mass_mₑ": 15, "hole_masses_by_direction_mₑ": {"along b": 9.0, "along [10−1]": 15, "at 17° from [101]": 45}, "hole_density_of_states_mass_mₑ": 7.9, "effective_density_of_valence_states_at_300_K_per_cm3": 5.6e+20, "valence_top_at": "Γ", "distance_to_the_next_valence_band_eV": 0.0}, "structure": {"cell": {"a": 9.611, "b": 5.378, "c": 12.982, "beta": 109}, "sites": [["C", "2a", 0.0235, 0.0201, 0.2589], ["C", "2a", 0.1042, 0.8403, 0.2349], ["C", "2a", 0.1246, 0.0264, 0.0638], ["C", "2a", 0.1567, 0.8356, 0.1413], ["C", "2a", 0.1778, 0.0195, 0.977], ["C", "2a", 0.2434, 0.6378, 0.1272], ["C", "2a", 0.2656, 0.8226, 0.9622], ["C", "2a", 0.2734, 0.6397, 0.3833], ["C", "2a", 0.2862, 1.0054, 0.7896], ["C", "2a", 0.2965, 0.6322, 0.0401], ["C", "2a", 0.2976, 0.4087, 0.4494], ["C", "2a", 0.3221, 0.8175, 0.8689], ["C", "2a", 0.3383, 0, 0.7018], ["C", "2a", 0.4129, 0.6239, 0.8557], ["C", "2a", 0.4277, 0.8065, 0.69], ["C", "2a", 0.465, 0.6183, 0.7678], ["H", "2a", 0.0137, 0.684, 0.7902], ["H", "2a", 0.0573, 0.1832, 0.0705], ["H", "2a", 0.1504, 0.1733, 0.9202], ["H", "2a", 0.216, 0.1589, 0.7949], ["H", "2a", 0.2117, 0.3937, 0.4871], ["H", "2a", 0.2706, 0.4852, 0.1847], ["H", "2a", 0.2864, 0.2456, 0.3972], ["H", "2a", 0.308, 0.1482, 0.6421], ["H", "2a", 0.364, 0.4748, 0.0345], ["H", "2a", 0.4057, 0.4109, 0.511], ["H", "2a", 0.444, 0.4736, 0.9143], ["H", "2a", 0.4665, 0.8014, 0.6205], ["H", "2a", 0.4659, -0.0344, 0.2405], ["O", "2a", 0.1398, 0.6323, 0.3019], ["O", "2a", 0.3549, 0.8154, 0.3951], ["Br", "2a", 0.0299, 0.5115, 0.6147]], "relaxed_in": "r²SCAN+rVV10", "starting_structure": "a measured one from the Crystallography Open Database"}, "ground_state": {"method": "r²SCAN+rVV10", "program": "dft", "energy_above_hull_meV_per_atom": 206, "magnetic_order": "none"}, "notes_on_the_results": {"notes": ["Electrons, whose edge lies at a point near k = (0, 0.44, 0.5): 1.61 mₑ along b, 34.4 at 15° from [10−1] and 88 at 2° from [101], with a harmonic mean of 4.53. Their density-of-states mass, with all bands and valleys, is 8.34 mₑ. At the edge's own wavevector, the next band lies 0.05 eV higher. Among the states within 0.1 eV of the edge, that vertical distance falls to zero.", "The remaining notes are on the crystal's structure and ground state.", "Its volume ends 8% smaller than in the measured structure from which it began. The calculation leaves out thermal and zero-point expansion."], "on_the_method": {"known_error": "We have no test on crystals of molecules or on bands as narrow as its electrons' and holes', whose masses depend strongly on the functional, and whose real carriers often hop as small polarons."}}, "run_times": {"this_property": ["r²SCAN+rVV10 single point with band energies, 7 runs (64 atoms, 18 k-points): from 12 s (bands at 1 k-point) to 2.4 min (bands at 178 k-points) on 16 vCPUs, summing to 9.6 min.", "BoltzTraP2, band interpolation and Boltzmann transport (64 atoms, 4 bands, 423 irreducible k-points): 10 s on 4 vCPUs (AMD EPYC).", "Together these used 2.6 vCPU-hours."]}}